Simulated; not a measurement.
{"material": "amorphous SiO₂/largely crystalline HfO₂ with an oxide layer of 75% Mg and 25% Ge", "family": "dipole layers between amorphous silica and largely crystalline hafnia", "design": {"dopant": "Ge", "codopant": "Mg", "share": 75}, "added_cations_1e14_per_cm2": {"Ge": 1.81, "Mg": 5.44}, "method": "Learned potentials made this structure. NEP89 quenched the two films, and PET-MAD relaxed them, and then, with every mass set to 25 u, melted the middle of the stack at 5000 K, held it at 3200 K for 4.5 ps, cooled it to 1400 K in 9 ps and then to 100 K, and relaxed it. r²SCAN at 500 eV (PAW, Γ point, dipole correction) then relaxed it for up to 12 steps, towards 0.12 eV/Å. Atoms tagged 0 stayed where the potentials put them, and those tagged 2 moved as one body. The undoped stacks' and crystalline oxides' values were calculated beforehand in the DFT code, with the same PAW files. A threshold shift is the vacuum step of a blank, which is the same stack with a layer of HfO₂, less this stack's.", "check_against_measurements": "This method missed its check: for six elements, differences between mean shifts were 0.32 V off, where 0.25 was allowed and predicting no change gives 0.44. That supports a large change's direction, and not its size. The other quantities are unchecked. No measured shift was compared for Ge.", "limits": "There is no silicon channel, gate metal or fixed charge, and the layer was put at the interface by hand. The potentials have no explicit long-range electrostatics. PET-MAD's energies favour large dipoles more than r²SCAN's do, so it probably exaggerates differences between layers. The slab's free faces can set its gap. The melt's height is fixed by an assumed volume for each oxide, which the added thickness mostly repeats.", "note": "This is one small glass. Its step scatters from glass to glass by 0.6 to 1.2 V, depending on the layer, so only the mean of many is a prediction. A state's shares are as the DFT code divides it among the atoms, and another division would give other shares.", "zero_of_the_shifts": "The blank only adds HfO₂ to HfO₂, which should shift nothing, yet its vacuum step lies 0.26 ± 0.05 V from that of the stack with no layer, for an unknown cause. So the zero of these shifts is unsure by about that much, and those from the blank were mostly more negative than the measured ones.", "threshold_shift_of_all_cells_V": {"mean": -0.305, "standard_error": 0.086, "cells": 127, "mean_from_the_stack_with_no_layer": -0.042}, "r2SCAN": {"vacuum_step_hafnia_less_silica_eV": -2.321, "slab_gap_eV": 3.454, "highest_filled_state_shares": {"O": 0.95, "Si": 0.04, "Hf": 0.0, "Mg": 0.01, "Ge": 0.0}, "lowest_empty_state_shares": {"O": 0.4, "Si": 0.0, "Hf": 0.6, "Mg": 0.0, "Ge": 0.0}, "threshold_shift_V": 0.956, "largest_force_left_eV_per_angstrom": 0.067, "dopants": {"Ge": {"effective_coordination_number": 3.93, "oxygen_bond_angstrom": 1.749, "share_of_its_oxygens_on_Si": 0.29, "share_of_its_oxygens_on_Hf": 0.43}, "Mg": {"effective_coordination_number": 4.27, "oxygen_bond_angstrom": 2.043, "share_of_its_oxygens_on_Si": 0.43, "share_of_its_oxygens_on_Hf": 0.7}}, "Si_O_Si_bridges": 41, "oxygens_on_one_Si": 14, "O_O_bonds": 0}, "structure_from_the_learned_potentials": {"cell_angstrom": [10.5, 10.5, 28.0], "elements": "O O O O O Si Si O Si Si Si Si O O O O O O Si O O O Si O Si Si O Si Si O O O O O O Si O O O O Si O O O O Si Si Si O O O Si Si Si O O O O O O O Si O O O Si O O Si Si O O Hf O O O Hf Hf O O O O Hf O O Hf O O Hf O Hf O O O Hf O O O O O Hf Hf O O O O O O O Hf O O O O O O O Hf Hf Hf Hf O O O O O Hf O O Hf Hf O O Hf Hf O O Hf Hf O Hf Hf O O O Mg O O Mg Mg Mg Ge O Ge Mg O O Mg O O O O", "tags": "000111011101001011000011101100111010001100010100101011000010011110001111122112112121112111222211122221122222211211121122211122222212112112111221111111111111111111", "positions_angstrom": [[0.65, 7.372, 8.494], [7.923, 1.244, 8.722], [8.606, 9.774, 5.709], [2.016, 2.478, 12.688], [0.615, 9.259, 10.272], [7.728, 6.842, 9.939], [7.054, 9.508, 6.152], [6.414, 7.184, 10.908], [7.905, 2.846, 9.112], [5.226, 6.478, 11.791], [3.577, 5.791, 7.084], [2.424, 6.759, 12.377], [9.646, 9.429, 8.017], [1.666, 3.479, 5.157], [8.842, 8.004, 9.964], [0.365, 2.667, 7.255], [0.15, 4.297, 11.895], [2.175, 6.633, 10.777], [6.63, 6.561, 6.887], [2.725, 1.775, 6.779], [2.504, 6.864, 6.485], [7.392, 6.573, 8.332], [8.198, 0.802, 15.483], [2.544, 0.343, 11.103], [5.814, 1.934, 10.865], [6.426, 0.661, 8.46], [5.66, 0.603, 9.881], [9.073, 4.348, 11.479], [10.016, 9.482, 6.449], [9.395, 3.806, 5.385], [8.918, 3.221, 10.312], [8.483, 5.635, 10.696], [1.376, 7.608, 13.189], [0.58, 0.2, 6.266], [6.727, 1.742, 12.139], [1.262, 1.297, 7.269], [8.175, 3.65, 7.698], [7.003, 2.709, 5.458], [6.414, 3.078, 9.807], [4.506, 5.495, 10.72], [0.353, 3.848, 6.109], [1.536, 0.612, 8.697], [5.041, 6.431, 7.176], [4.31, 2.304, 11.402], [3.737, 4.37, 6.338], [1.712, 5.278, 15.841], [5.783, 1.675, 5.767], [3.136, 2.977, 5.773], [8.418, 4.266, 12.966], [4.432, 2.27, 5.04], [8.687, 4.172, 16.777], [7.929, 3.869, 6.111], [2.999, 5.393, 10.088], [1.128, 0.314, 10.274], [6.676, 9.743, 7.725], [6.801, 7.912, 5.982], [5.627, 1.62, 7.402], [6.175, 0.134, 5.326], [3.97, 7.388, 12.527], [0.434, 5.36, 6.725], [0.163, 8.031, 6.032], [10.194, 8.489, 9.215], [0.085, 1.218, 11.037], [5.699, 5.9, 13.243], [2.428, 5.16, 12.845], [0.928, 6.899, 6.938], [2.892, 5.455, 8.516], [7.207, 5.324, 6.0], [3.199, 1.376, 12.135], [1.704, 3.946, 11.999], [2.33, 3.985, 10.51], [3.785, 2.188, 15.413], [3.259, 2.385, 17.42], [1.533, 0.136, 20.947], [10.277, 8.241, 22.957], [9.129, 8.339, 13.334], [5.241, 7.138, 14.813], [3.28, 1.552, 21.43], [0.343, 5.239, 15.058], [9.981, 9.524, 18.471], [6.782, 0.183, 22.902], [3.255, 1.078, 19.242], [10.278, 6.801, 21.433], [0.731, 10.332, 13.851], [6.93, 4.114, 18.661], [8.639, 5.298, 18.735], [5.029, 7.916, 21.143], [6.56, 3.856, 15.086], [1.33, 0.166, 18.818], [4.014, 8.697, 15.635], [5.03, 9.389, 22.532], [8.541, 5.387, 20.947], [3.28, 0.183, 22.903], [8.526, 7.913, 21.145], [4.683, 0.296, 15.093], [3.35, 6.446, 19.143], [8.576, 1.475, 16.988], [6.776, 8.242, 22.96], [5.029, 2.667, 21.14], [6.781, 5.432, 22.902], [5.03, 4.138, 22.53], [1.614, 5.072, 18.876], [8.914, 1.621, 14.31], [10.282, 5.432, 22.907], [3.28, 5.434, 22.905], [3.28, 8.243, 22.958], [8.541, 0.136, 20.947], [1.532, 5.386, 20.948], [10.282, 0.181, 22.905], [10.459, 7.822, 17.544], [10.34, 4.117, 18.825], [8.53, 2.664, 21.145], [3.277, 3.879, 19.002], [4.626, 8.682, 18.555], [10.483, 6.61, 19.299], [1.529, 7.914, 21.146], [0.171, 8.162, 15.642], [3.411, 7.75, 17.397], [3.278, 6.803, 21.432], [6.777, 6.803, 21.433], [1.53, 9.388, 22.532], [5.225, 6.575, 16.935], [6.688, 6.488, 19.339], [1.419, 1.458, 17.329], [5.034, 0.14, 20.947], [10.282, 2.992, 22.954], [8.53, 9.387, 22.532], [6.778, 2.993, 22.956], [1.532, 2.664, 21.143], [1.532, 4.138, 22.532], [8.472, 0.327, 18.841], [3.282, 2.992, 22.957], [7.037, 9.56, 18.278], [5.073, 5.137, 18.77], [6.779, 1.554, 21.431], [1.87, 8.909, 17.981], [10.218, 1.395, 19.331], [8.533, 4.138, 22.532], [5.23, 10.493, 18.864], [6.754, 1.404, 19.279], [6.962, 3.113, 16.86], [10.281, 1.551, 21.43], [5.031, 5.388, 20.946], [1.787, 3.948, 16.861], [1.602, 6.397, 17.159], [6.767, 7.693, 17.826], [8.638, 6.928, 17.543], [6.588, 1.186, 15.415], [10.433, 1.276, 12.924], [4.543, 3.994, 15.14], [10.362, 2.817, 17.342], [7.838, 8.485, 14.474], [3.262, 5.601, 15.334], [0.29, 8.718, 13.988], [7.345, 2.77, 13.56], [8.392, 9.712, 15.633], [4.553, 0.68, 17.145], [8.82, 5.133, 14.856], [3.881, 0.546, 13.348], [4.966, 3.715, 17.185], [7.358, 6.926, 15.143], [6.126, 8.961, 14.243]]}, "structure_after_r2SCAN": {"cell_angstrom": [10.5, 10.5, 28.0], "elements": "O O O O O Si Si O Si Si Si Si O O O O O O Si O O O Si O Si Si O Si Si O O O O O O Si O O O O Si O O O O Si Si Si O O O Si Si Si O O O O O O O Si O O O Si O O Si Si O O Hf O O O Hf Hf O O O O Hf O O Hf O O Hf O Hf O O O Hf O O O O O Hf Hf O O O O O O O Hf O O O O O O O Hf Hf Hf Hf O O O O O Hf O O Hf Hf O O Hf Hf O O Hf Hf O Hf Hf O O O Mg O O Mg Mg Mg Ge O Ge Mg O O Mg O O O O", "tags": "000111011101001011000011101100111010001100010100101011000010011110001111122112112121112111222211122221122222211211121122211122222212112112111221111111111111111111", "positions_angstrom": [[0.65, 7.372, 8.494], [7.923, 1.244, 8.722], [8.606, 9.774, 5.709], [2.14, 2.394, 12.657], [0.661, 9.241, 10.277], [7.919, 6.776, 9.869], [7.054, 9.508, 6.152], [6.717, 6.878, 11.002], [7.973, 2.828, 9.1], [5.479, 6.133, 11.722], [3.577, 5.791, 7.084], [2.754, 6.654, 12.332], [9.646, 9.429, 8.017], [1.666, 3.479, 5.157], [8.847, 8.075, 9.957], [0.365, 2.667, 7.255], [0.387, 4.259, 11.77], [2.45, 6.558, 10.756], [6.63, 6.561, 6.887], [2.725, 1.775, 6.779], [2.504, 6.864, 6.485], [7.392, 6.573, 8.332], [8.614, 0.761, 15.179], [2.628, 0.318, 11.003], [5.898, 1.868, 10.922], [6.426, 0.661, 8.46], [5.704, 0.586, 9.902], [9.351, 4.359, 11.263], [10.016, 9.482, 6.449], [9.395, 3.806, 5.385], [9.086, 3.158, 10.212], [8.927, 5.624, 10.362], [1.822, 7.622, 13.123], [0.58, 0.2, 6.266], [6.716, 1.588, 12.262], [1.262, 1.297, 7.269], [8.175, 3.65, 7.698], [7.003, 2.709, 5.458], [6.552, 3.049, 9.948], [4.722, 5.315, 10.563], [0.353, 3.848, 6.109], [1.536, 0.612, 8.697], [5.041, 6.431, 7.176], [4.404, 2.271, 11.438], [3.737, 4.37, 6.338], [2.103, 5.292, 15.484], [5.783, 1.675, 5.767], [3.136, 2.977, 5.773], [8.617, 4.357, 12.697], [4.432, 2.27, 5.04], [9.168, 4.056, 16.531], [7.929, 3.869, 6.111], [3.177, 5.285, 10.039], [1.179, 0.29, 10.246], [6.676, 9.743, 7.725], [6.801, 7.912, 5.982], [5.627, 1.62, 7.402], [6.175, 0.134, 5.326], [4.347, 7.186, 12.458], [0.434, 5.36, 6.725], [0.163, 8.031, 6.032], [10.219, 8.506, 9.21], [0.166, 1.229, 10.989], [5.804, 5.43, 13.159], [2.691, 5.045, 12.768], [0.928, 6.899, 6.938], [2.892, 5.455, 8.516], [7.207, 5.324, 6.0], [3.302, 1.273, 12.083], [1.912, 3.859, 11.932], [2.534, 3.867, 10.45], [4.358, 2.248, 14.972], [3.722, 2.382, 16.927], [1.985, 0.064, 20.542], [10.729, 8.169, 22.552], [9.489, 8.264, 12.96], [5.518, 7.1, 14.541], [3.732, 1.48, 21.026], [0.695, 5.229, 14.763], [10.418, 9.45, 18.137], [7.234, 0.11, 22.497], [3.71, 1.045, 18.846], [10.73, 6.729, 21.029], [1.024, 10.315, 13.677], [7.374, 4.067, 18.366], [9.111, 5.21, 18.36], [5.481, 7.843, 20.738], [7.151, 3.849, 14.866], [1.791, 0.141, 18.401], [4.441, 8.648, 15.341], [5.482, 9.316, 22.127], [8.992, 5.315, 20.543], [3.731, 0.111, 22.498], [8.978, 7.841, 20.741], [5.168, 0.239, 14.696], [3.78, 6.393, 18.783], [9.098, 1.372, 16.657], [7.228, 8.169, 22.555], [5.481, 2.594, 20.735], [7.233, 5.359, 22.498], [5.482, 4.066, 22.126], [2.075, 4.988, 18.494], [9.272, 1.666, 14.038], [10.734, 5.36, 22.502], [3.732, 5.361, 22.5], [3.732, 8.171, 22.553], [8.992, 0.063, 20.543], [1.984, 5.313, 20.543], [10.734, 0.109, 22.5], [10.866, 7.753, 17.211], [10.834, 4.032, 18.483], [8.982, 2.592, 20.74], [3.722, 3.82, 18.588], [5.0, 8.666, 18.232], [10.885, 6.527, 18.931], [1.981, 7.842, 20.742], [0.426, 8.111, 15.336], [3.806, 7.699, 17.085], [3.73, 6.731, 21.027], [7.229, 6.73, 21.029], [1.982, 9.316, 22.128], [5.651, 6.529, 16.606], [7.137, 6.459, 18.946], [1.884, 1.422, 16.908], [5.486, 0.067, 20.542], [10.733, 2.919, 22.55], [8.982, 9.315, 22.128], [7.23, 2.92, 22.551], [1.984, 2.592, 20.738], [1.984, 4.065, 22.127], [8.914, 0.229, 18.45], [3.734, 2.92, 22.552], [7.446, 9.505, 17.85], [5.536, 5.091, 18.382], [7.231, 1.482, 21.027], [2.272, 8.874, 17.576], [10.668, 1.332, 18.928], [8.985, 4.065, 22.127], [5.631, 10.465, 18.439], [7.192, 1.354, 18.846], [7.419, 3.012, 16.602], [10.733, 1.478, 21.026], [5.483, 5.316, 20.541], [2.257, 3.925, 16.428], [1.987, 6.355, 16.831], [7.245, 7.621, 17.404], [9.065, 6.807, 17.124], [7.025, 1.169, 15.245], [10.789, 1.321, 12.845], [5.131, 4.041, 14.604], [10.808, 2.733, 16.995], [8.144, 8.47, 14.035], [3.663, 5.734, 15.048], [0.586, 8.701, 13.715], [7.743, 2.76, 13.301], [8.758, 9.668, 15.194], [4.874, 0.579, 16.702], [9.093, 5.102, 14.63], [3.957, 0.328, 13.204], [5.451, 3.67, 16.84], [7.638, 6.924, 14.726], [6.446, 8.987, 13.844]]}, "run_times": ["melt and quench of 2 cells with the learned potential PET-MAD, 64 runs (162 atoms): 1,965 to 5,062 s each on 4 vCPUs (AMD EPYC, Intel Xeon).", "r²SCAN relaxation, 128 runs (162 atoms): 95 to 1,274 s each on 16 vCPUs (AMD EPYC, Intel Xeon).", "HSE06 single point, 3 runs (162 atoms): 422 to 584 s each on 16 vCPUs (AMD EPYC)."]}